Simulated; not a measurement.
{"formula": "Sr2Ir", "space_group": "Fm-3m", "property": "surface energy and work function", "of": {"face": "(1 1 0)", "termination": "half a plane of Sr2Ir, with Sr2Ir at 2.55 Å beneath it as cut"}, "method": {"name": "r²SCAN on a slab", "program": "dft", "known_error": "In our r²SCAN tests, work functions were 0.2 eV too low on average and up to 0.7 (37 faces of 16 crystals), and five elements' mean surface energies within 21% of measurement; compounds' are untested."}, "notes": ["The surface stress is rough: in our test on one face of a metal, it went from 0.8 to 1.9 N/m with the mesh and the thickness.", "The cut leaves half of one plane on each side, and a face that ends in a whole plane can have very different values.", "The cut breaks 13.6 Sr–Sr (3.61 Å) and 10.9 Sr–Ir (3.12 Å) bonds per nm², for the two new faces together.", "The slab is bare and stoichiometric. A learned potential (PET-OMat) chose its cut and starting positions, from which r²SCAN relaxed it. A reconstruction may have been missed, and no other thickness was tried.", "The values leave out spin–orbit coupling."], "values": {"surface_energy_J_per_m2": 0.63, "work_function_eV": 2.48, "tensile_surface_stress_averaged_over_directions_N_per_m": 1.1, "outer_atoms_move_out_from_slab_middle_A": {"Ir": -0.31, "Sr": -0.15}}, "structure": {"cell": {"a": 7.212}, "sites": [["Sr", "8c", 0.25, 0.25, 0.25], ["Ir", "4a", 0, 0, 0]], "relaxed_in": "r²SCAN", "starting_structure": "a calculated one from the Materials Project", "slab": {"atoms": 36, "thickness_A": 15.3, "surface_cell": {"a": 5.1, "b": 14.42, "gamma": 90.0}}}, "ground_state": {"method": "r²SCAN", "program": "dft", "energy_above_hull_meV_per_atom": 156, "magnetic_order": "none"}, "notes_on_the_results": {"notes": ["Another cut of this face gives 0.7 J/m²."]}, "run_times": {"this_property": ["The learned potential PET-OMat, first guess at the structure, which DFT may not use (3 atoms): 8 s on 4 vCPUs (AMD EPYC).", "The learned potential PET-OMat, screening and relaxations of candidate slabs, 3 runs (at most 112 atoms): from 42 s (1 face) to 4.9 min (8 faces) on 16 vCPUs (AMD EPYC), summing to 6.3 min.", "r²SCAN relaxation in a fixed cell (12 atoms, 64 k-points, cell with vacuum, 4 steps): 13 s on 4 vCPUs (AMD EPYC 9R45).", "r²SCAN single point, 2 runs: 10 s (3 atoms, 1,936 k-points) and 14 s (12 atoms, 121 k-points, cell with vacuum) on 4 vCPUs (AMD EPYC).", "r²SCAN single point, 2 runs: 25 s (6 atoms, 1,144 k-points) and 26 s (3 atoms, 2,200 k-points) on 16 vCPUs (AMD EPYC).", "r²SCAN relaxation in a fixed cell, 3 runs (cell with vacuum): from 20 s (18 atoms, 40 k-points, 4 steps) to 75 s (27 atoms, 32 k-points, 5 steps) on 16 vCPUs (AMD EPYC), summing to 2.4 min.", "r²SCAN single point, 3 runs (cell with vacuum): from 20 s (18 atoms, 88 k-points) to 65 s (27 atoms, 55 k-points) on 16 vCPUs (AMD EPYC), summing to 2.3 min.", "r²SCAN single point (3 atoms, 2,288 k-points): 54 s on 4 vCPUs (AMD EPYC).", "Together these used 3.3 vCPU-hours.", "These runs were for 4 cuts of its faces together."]}}